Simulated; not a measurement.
{"formula": "Ca3HfTa3N8", "space_group": "R-3m", "property": "electric field gradients and quadrupole couplings", "method": {"name": "r²SCAN", "program": "dft", "known_error": "In our tests on 74 crystals, 83 quadrupole couplings of various elements lay typically 10% from the measured ones, and within 25% four times in five, though small ones can be far off."}, "notes": ["The gradients are for atoms at rest. Vzz is the tensor's principal value of largest size. A coupling is the size of eQVzz/h, for the isotope's tabulated quadrupole moment Q (Stone, IAEA, INDC(NDS)-0833, 2021). A site's number counts its element's sites in the structure's order.", "Spin–orbit coupling is left out, which can move the gradients at and beside Hf and Ta. In our tests it moved some heavy elements' by next to nothing, and Bi's in Bi₂Se₃ by over half."], "caution": "Some of these results are doubtful; see the notes after them.", "structure": {"cell": {"a": 6.303, "c": 16.808}, "sites": [["Ca", "9d", 0.5, 0, 0.5], ["Hf", "3a", 0, 0, 0], ["Ta", "9e", 0.5, 0, 0], ["N", "6c", 0, 0, 0.2624], ["N", "18h", 0.1633, 0.8367, 0.6001]], "relaxed_in": "r²SCAN", "starting_structure": "a calculated one from the Alexandria database"}, "values": {"sites": {"Ca": {"Vzz_1e21_V_per_m2": -3.05, "asymmetry": 0.27, "isotope": "43Ca", "quadrupole_coupling_size_MHz": 3.0, "highest_NQR_line_MHz": 0.639}, "Hf": {"Vzz_1e21_V_per_m2": 7.43, "asymmetry": 0.0, "isotope": "177Hf", "quadrupole_coupling_size_MHz": 606, "highest_NQR_line_MHz": 130}, "Ta": {"Vzz_1e21_V_per_m2": 15.4, "asymmetry": 0.26, "isotope": "181Ta", "quadrupole_coupling_size_MHz": 1177, "highest_NQR_line_MHz": 250}, "N1": {"Vzz_1e21_V_per_m2": -0.26, "asymmetry": 0.0, "Vzz_axis": "along c", "isotope": "14N", "quadrupole_coupling_size_MHz": 0.13, "highest_NQR_line_MHz": 0.097}, "N2": {"Vzz_1e21_V_per_m2": -1.22, "asymmetry": 0.34, "Vzz_axis": "towards a neighbouring Hf", "isotope": "14N", "quadrupole_coupling_size_MHz": 0.601, "highest_NQR_line_MHz": 0.501}}}, "ground_state": {"method": "r²SCAN", "program": "dft", "energy_above_hull_meV_per_atom": 58, "magnetic_order": "none"}, "notes_on_the_results": {"notes": ["At N1, a coarser mesh of k-points changes the gradient by 7%.", "By Löwdin's projections, N1's p orbital along the axis of Vzz holds 1.43 electrons, and the two across it 1.43 each on average; N2's p orbital along the axis of Vzz holds 1.44 electrons, and the two across it 1.40 each on average. These counts move charge from anions to cations, so they compare only between sites with like neighbours, and to about 0.03 electron. In our tests an imbalance of under 0.2 electron followed the gradient poorly.", "At Ca, Hf and Ta, a coarser mesh of k-points may change the gradient by up to a quarter, or by 0.04 × 10²¹ V/m² where it is small."]}, "run_times": {"this_property": ["r²SCAN single point with electric field gradients (15 atoms, 1,024 k-points): 13 s on 16 vCPUs (AMD EPYC).", "r²SCAN single point with electric field gradients (15 atoms, 448 k-points): 18 s on 4 vCPUs (AMD EPYC).", "r²SCAN single point (15 atoms, 448 k-points): 26 s on 4 vCPUs (AMD EPYC).", "Together these used 6.4 vCPU-minutes."]}}